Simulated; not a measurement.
{"formula": "V(NH3)3F3", "space_group": "P2_1/c", "property": "magnetic ground state among collinear orders", "method": {"name": "r²SCAN+U+rVV10 (U = 1 eV on V)", "program": "dft", "known_error": "On oxides and halides with a U in our tests, it told rightly whether a magnet has a net moment or is an antiferromagnet in 158 of 184, missed measured ordered moments by 0.3 μB on average, and gave an order to 10 of 11 that really have none. Its competing phases and elements may have used any of our builds. Put on one zero, their energies agreed within 0.13 meV per atom in nine of ten, but about one magnetic run in fifty ended in another state."}, "notes": ["The moments are spins alone, and a site's is that within a sphere whose radius is about 0.4 of its atom's shortest bond.", "In our tests on oxides, the gap in r²SCAN with a U missed measured ones by 0.5 eV on average, and was about as often too wide as too narrow."], "caution": "Some of these results are doubtful; see the notes after them.", "values": {"magnetic_order": "ferromagnetic", "kind_of_order_is_decided_in_this_method": false, "net_moment_μB_per_formula_unit": 2.0, "magnetisation_T": 0.18, "site_moments_μB": {"V": 1.49}, "list_of_orders": [{"order": "spins opposed in none of the V–V pairs at 5.21 Å, all at 5.25 Å, none at 5.38 Å and all at 6.79 Å", "energy_meV_per_magnetic_atom": -0.2}, {"order": "spins opposed in all of the V–V pairs at 5.21 Å, all at 5.25 Å, none at 5.38 Å and none at 6.79 Å", "energy_meV_per_magnetic_atom": -0.2}, {"order": "spins opposed in half of the V–V pairs at 5.21 Å, half at 5.25 Å, half at 5.38 Å and all at 6.79 Å", "energy_meV_per_magnetic_atom": -0.2}, {"order": "spins opposed in half of the V–V pairs at 5.21 Å, half at 5.25 Å, half at 5.38 Å and none at 6.79 Å", "energy_meV_per_magnetic_atom": -0.2}, {"order": "parallel spins", "energy_meV_per_magnetic_atom": 0}]}, "structure": {"cell": {"a": 5.689, "b": 8.937, "c": 10.354, "beta": 89.26}, "sites": [["V", "4e", 0.2398, 0.2186, 0.2321], ["N", "4e", 0.0053, 0.6111, 0.1397], ["N", "4e", 0.2549, 0.0185, 0.1148], ["N", "4e", 0.4876, 0.173, 0.6056], ["H", "4e", 0.0017, 0.1554, 0.4512], ["H", "4e", 0.0192, -0.0016, 0.3682], ["H", "4e", 0.1112, 0.5472, 0.6329], ["H", "4e", 0.174, 0.6244, 0.1704], ["H", "4e", 0.2523, 0.0447, 0.0186], ["H", "4e", 0.3455, 0.7115, 0.8803], ["H", "4e", 0.4034, 0.5419, 0.6321], ["H", "4e", 0.4592, 0.18, 0.5086], ["H", "4e", 0.4912, 0.0613, 0.6272], ["F", "4e", 0.0136, 0.7195, 0.8733], ["F", "4e", 0.2288, 0.1079, 0.8395], ["F", "4e", 0.4958, 0.1401, 0.3264]], "relaxed_in": "r²SCAN+U+rVV10 (U = 1 eV on V)", "starting_structure": "a calculated one from the Materials Project"}, "ground_state": {"method": "r²SCAN+U+rVV10", "program": "dft", "energy_above_hull_meV_per_atom": 0}, "notes_on_the_results": {"notes": ["By their coarse meshes of k-points, the list's energies can be several meV off.", "The lowest orders that were compared lie within 1 meV per magnetic atom of each other, so in this method the crystal would order only below about 10 K, if at all, unless other pairs of spins couple more strongly.", "The magnetic order is undecided, since the lowest states are too close to rank with confidence. One of them has opposed spins and no net moment, and the values are for another.", "No state is clearly lower than this one, of those found from 14 collinear starts. The list's distances and energies, per V, are from rougher runs with fewer k-points, on the structure relaxed from parallel spins. With the full k-points, and relaxed only where that promised a gain, the best other state lies 0.2 meV per V lower. That is so slight that parallel spins are shown by convention. The gap depends on the order: in r²SCAN+U+rVV10 and on the same k-points, another state, with opposed spins and no net moment, has a gap that is 0.09 eV wider. The list leaves out further states, from −0.2 up.", "The electrons with a U may settle in several states, and this is the lowest that a search found in this cell."]}}